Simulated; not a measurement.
{"formula": "C11H24BrNO2", "space_group": "P-1", "property": "Bader charges", "method": {"name": "r²SCAN+rVV10, with Bader's analysis of the density", "program": "our DFT code", "known_error": "In our tests on over 100 crystals, our DFT code's and VASP's mean charges of an element differed by 0.01 e in the median, and by about 0.3 e at most, in perchlorates, where our DFT code's match a calculation with all the electrons."}, "notes": ["Sites are numbered by element in the order of the structure's list, and are given only where an element's atoms differ by 0.05 e or more.", "A Bader charge is not an oxidation state: in a salt it's usually smaller, and in an alloy it also counts how the atoms share the space.", "Our own script averages the atoms' charges, and gives any maximum of the density on a bond between two like atoms of a non-metal or metalloid to those atoms.", "The remaining notes are on the crystal's structure and ground state.", "In a crystal of molecules, the gap in r²SCAN+rVV10 was typically 35 to 45% narrower than by G₀W₀ in our tests."], "structure": {"cell": {"a": 6.923, "b": 7.204, "c": 13.491, "alpha": 85.09, "beta": 86.07, "gamma": 79.95}, "sites": [["C", "2i", 0.0337, 0.2875, 0.3027], ["C", "2i", 0.0439, 0.2205, 0.4129], ["C", "2i", 0.0653, 0.2548, 0.0888], ["C", "2i", 0.0935, 0.8249, 0.7463], ["C", "2i", 0.2027, 0.916, 0.9026], ["C", "2i", 0.2049, 0.2359, 0.5741], ["C", "2i", 0.1947, 0.304, 0.4641], ["C", "2i", 0.263, 0.579, 0.8678], ["C", "2i", 0.3612, 0.3088, 0.6273], ["C", "2i", 0.3919, 0.9708, 0.8575], ["C", "2i", 0.4307, 0.7748, 0.4079], ["H", "2i", 0.0228, 0.5609, 0.7052], ["H", "2i", 0.0242, 0.9735, 0.745], ["H", "2i", 0.0369, 0.2809, 0.0099], ["H", "2i", 0.0601, 0.2764, 0.6119], ["H", "2i", 0.1009, 0.744, 0.5487], ["H", "2i", 0.0819, 0.0659, 0.4205], ["H", "2i", 0.0878, 0.0413, 0.8982], ["H", "2i", 0.1207, 0.3731, 0.1151], ["H", "2i", 0.1675, 0.1235, 0.1029], ["H", "2i", 0.1598, 0.4588, 0.4564], ["H", "2i", 0.1824, 0.266, 0.2683], ["H", "2i", 0.1927, 0.4708, 0.8408], ["H", "2i", 0.2399, 0.8148, 0.7098], ["H", "2i", 0.2224, 0.868, 0.9812], ["H", "2i", 0.2358, 0.0807, 0.5804], ["H", "2i", 0.2864, 0.5484, 0.9471], ["H", "2i", 0.3385, 0.2661, 0.425], ["H", "2i", 0.3418, 0.2746, 0.7076], ["H", "2i", 0.3398, 0.4637, 0.6165], ["H", "2i", 0.3216, 0.7263, 0.3663], ["H", "2i", 0.4012, 0.5896, 0.8262], ["H", "2i", 0.4027, 0.7364, 0.4871], ["H", "2i", 0.4087, 0.9291, 0.397], ["H", "2i", 0.5455, 0.166, 0.8719], ["O", "2i", 0.4199, 0.1238, 0.8993], ["O", "2i", 0.5015, 0.8905, 0.795], ["N", "2i", 0.1265, 0.7643, 0.8556], ["Br", "2i", 0.2032, 0.7035, 0.1605]], "relaxed_in": "r²SCAN+rVV10", "starting_structure": "a measured one from the Crystallography Open Database"}, "values": {"mean_charges_e": {"C": 0.24, "H": 0.06, "O": -1.22, "N": -1.02, "Br": -0.73}, "charges_of_unlike_sites_e": {"C1": 0.02, "C2": 0.03, "C3": 0.21, "C4": 0.22, "C5": 0.21, "C6": 0.03, "C7": 0.03, "C8": 0.22, "C9": 0.04, "C10": 1.71, "C11": -0.02, "H1": 0.02, "H2": 0.07, "H3": 0.07, "H4": -0.01, "H5": -0.01, "H6": 0.0, "H7": 0.12, "H8": 0.11, "H9": 0.08, "H10": 0.0, "H11": 0.05, "H12": 0.08, "H13": 0.07, "H14": 0.12, "H15": -0.02, "H16": 0.07, "H17": -0.01, "H18": -0.02, "H19": -0.02, "H20": 0.02, "H21": 0.11, "H22": -0.02, "H23": 0.01, "H24": 0.61}, "mean_basin_volumes_Å3": {"C": 8.2, "H": 6.2, "O": 18.0, "N": 7.3, "Br": 41.4}}, "ground_state": {"method": "r²SCAN+rVV10", "program": "our DFT code", "energy_above_hull_meV_per_atom": 102, "magnetic_order": "none"}, "notes_on_the_results": {"notes": ["The basins leave out 2% of the cell, where the density is under 0.001 electrons per bohr³.", "The remaining notes are on the crystal's structure and ground state.", "Its volume ends 8% smaller than in the measured structure from which it began. The calculation leaves out thermal and zero-point expansion."]}, "run_times": {"this_property": ["Our DFT code, r²SCAN+rVV10 single point with Bader charges (78 atoms, 64 k-points): 52 s on 16 vCPUs (Intel Xeon)."]}}